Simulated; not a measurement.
{"property": "binding energies and charge levels of a defect pair", "host": "zinc-blende GaAs", "formula": "GaAs", "space_group": "F-43m", "defect": "Te on a site of As next to Te on a site of As", "symbol": "Te_As–Te_As", "method": "The defects' values and the gaps are calculated by DFT, and not measured. The main ones are the hybrid HSE06's, with r²SCAN's beside them where those were obtained. The program is the DFT code, a plane-wave PAW code, at 420 eV, with one mean-value k-point in each supercell. In every functional the cell is held at r²SCAN's lattice, and the host's sites and the distances between them are r²SCAN's. At each charge r²SCAN relaxed many starts in the small cell (sites, bonds made or broken, spins and random moves), and the best of those in the main cell. HSE06 then relaxed the best few at the charges that might be stable, with further starts where a carrier might settle on one atom. In the main cell the lowest states' energies add r²SCAN's change from that k-point to a 2×2×2 mesh. Charged cells have Kumagai and Oba's correction (Phys. Rev. B 89, 195205), by our own code, with the static permittivity. Band edges are the perfect crystal's in the same functional, a hybrid's from a coarse mesh plus r²SCAN's change to a fine one, and they aren't shifted to the measured gap. As a check of the size, r²SCAN's lowest structures were relaxed again in the large cell. There is no spin–orbit coupling, dispersion term or vibrational energy. Each run's spin is collinear and fixed. Open shells with no net spin were tried only on dangling bonds in a covalent crystal, or where some moments had turned over by themselves. Holes on separate anions were mostly tried only with parallel spins, so their net spin is undecided.", "known_error": "Against 60 measured levels of pairs, most of them in Si and none a deep one in an oxide, this method's HSE06 missed by 0.09 eV on average and by at most 0.42, so close levels or spins may be in the wrong order, and 14 of the 60 came out metastable or at or beyond a band's edge. Against 18 measured binding energies HSE06 missed by 0.21 eV on average and by at most 0.74, nearly always binding too strongly. Other functionals' values weren't checked against measurements. Levels in wide-gap oxides and nitrides are probably less sure, since they move with the share of exact exchange. The large cell moved about 95% of r²SCAN's levels and bindings by 0.09 eV or less, though it tends to move a layered host's further. Searching 61 defects again, with three times the random moves, found a lower state in HSE06 for 5 of them, by 0.2 to 0.5 eV, and at 7 of 183 stable charges.", "definitions": "The two parts are nearest neighbours of their kinds of site, and an interstitial lies beside its partner or on an atom beside it. A binding energy is the separate parts' energy less the pair's, so it's positive where they attract. At a fixed charge the parts share it in the cheapest way that their counted states allow, which may leave a hole (h⁺) or an electron (e⁻) to the crystal. At a given Fermi level each has its own stable charge, and electrons come and go at that level. A neutral defect is the lowest of its neutral state and its charged ones with their carriers given to the crystal, at the band's edge or self-trapped. Each charge has the lowest sites, shape and spin that were found for it, so a level may join states on unlike sites. Levels are thermodynamic. Stable charges, structures and unlabelled values are HSE06's. A level at or just beyond an edge is of a localised state, and may lie inside the real gap, above all where HSE06's is too narrow. Another functional's values are for the same charges, from its own valence band, and may lie outside its own gap. They're left out where no such state was obtained in it, or its lowest isn't counted. A state isn't counted if a carrier has over 30% of its weight spread on the far half of the atoms, so shallow, hydrogen-like levels are missing, and such a donor or acceptor shows as charged across the gap. Nor is one in which the host breaks down at an extreme charge, by joining its anions with more holes than the parts bring or by further atoms leaving their sites, though most that have a milder charge's shape do count, as do most pairs with v_O at +2. Such states weren't searched in full. A state's energy is its cell's less the perfect cell's, with its electrons exchanged at the valence band's top and no reservoir for its atoms. Its nearest atoms are in Å from its middle. An atom's moment is the spin in its share of the cell, which can be a neighbour's dangling bond's. A small v is a vacancy.", "notes_with_values_in_HSE06_unless_they_name_another_method": [], "band_gap_eV": {"HSE06": 1.35, "r2SCAN": 0.96}, "binding_energies": {"at_fixed_charge": [{"reaction": "Te_As(+1) + Te_As(+1) → Te_As–Te_As(+2)", "binding_eV": {"HSE06": -0.29, "r2SCAN": -0.28, "r2SCAN_in_the_large_cell": -0.28}}], "by_fermi_level_in_HSE06": [{"fermi_level": "the valence band's top", "reaction": "Te_As(+1) + Te_As(+1) → Te_As–Te_As(+2)", "binding_eV": {"HSE06": -0.29}}, {"fermi_level": "mid-gap", "reaction": "Te_As(+1) + Te_As(+1) → Te_As–Te_As(+2)", "binding_eV": {"HSE06": -0.29}}, {"fermi_level": "the conduction band's bottom", "reaction": "Te_As(+1) + Te_As(+1) → Te_As–Te_As(+2)", "binding_eV": {"HSE06": -0.29}}], "between_neutral_defects_in_HSE06": {"binding_eV": {"HSE06": -0.29}, "with_their_carriers_in_the_crystal": ["Te_As–Te_As(+2)", "Te_As(+1)"]}, "further_apart_in_r2SCAN": {"charge": 2, "about": "Some pairings beyond nearest neighbours, on the nearest pair's kinds of site, each relaxed once at its spin, with no search. A negative energy means that it's bound more strongly.", "pairings": [{"sites_apart_Å": 5.67, "energy_above_the_nearest_pair_eV": {"r2SCAN": -0.08}}]}}, "stable_charges_in_HSE06": [2], "charge_transition_levels": [], "parts_alone": {"Te_As": {"stable_charges_in_HSE06": [1], "charge_transition_levels": []}}, "states": [{"method": "HSE06, with r²SCAN's change to the finer mesh in its energy", "charge": 2, "stable_for_fermi_levels_eV": [0.0, 1.35], "net_spin_μB": 0, "structure": "One Te lies on a 4-fold site of As, with 4 Ga at 2.65 to 2.69 Å. One Te lies on a 4-fold site of As, with 4 Ga at 2.65 to 2.69 Å. Those two atoms are 4.07 Å apart.", "energy_eV": {"HSE06": -4254.441}, "of_which_Kumagai_Oba_correction_eV": 0.451, "nearest_atoms": ["Te 1.44 1.44 0.00", "Te -1.44 -1.44 0.00", "Ga 0.00 0.00 -1.69", "Ga 0.13 -2.98 1.53", "Ga 2.98 2.98 -1.57", "Ga -2.98 -2.98 -1.57", "Ga 2.99 -0.14 1.54", "Ga -2.99 0.14 1.53", "Ga -0.14 2.99 1.53"]}, {"method": "HSE06, with r²SCAN's change to the finer mesh in its energy", "charge": 1, "stable_for_fermi_levels_eV": null, "net_spin_μB": 1, "structure": "One Te lies on a 4-fold site of As, with 4 Ga at 2.65 to 3.23 Å. One Te lies on a 4-fold site of As, with 4 Ga at 2.65 to 2.67 Å. Those two atoms are 3.92 Å apart. Its largest moments, in μB, are 0.32 on Ga.", "energy_eV": {"HSE06": -4252.618}, "of_which_Kumagai_Oba_correction_eV": 0.138}, {"method": "HSE06, with r²SCAN's change to the finer mesh in its energy", "charge": 0, "stable_for_fermi_levels_eV": null, "net_spin_μB": 0, "structure": "One Ga lies between the sites, with 2 As at 2.50 Å, 1 Te at 2.74 Å and 3 Ga at 2.88 to 2.99 Å. One Te lies on a 4-fold site of As, with 3 Ga at 2.64 Å. One Te lies on a 4-fold site of As, with 4 Ga at 2.62 to 2.74 Å. A 4-fold site of Ga is empty, 1.61 Å from the Ga, 2.20 Å from the Te and 2.58 Å from the Te.", "energy_eV": {"HSE06": -4251.402}, "of_which_Kumagai_Oba_correction_eV": 0}], "search": {"charges_tried": [-2, -1, 0, 1, 2, 3, 4], "r2SCAN_relaxations_in_the_small_cell": 320, "r2SCAN_relaxations_in_the_main_cell": 30, "HSE06_relaxations": 7}, "host_crystal": {"lattice": "relaxed in r²SCAN", "primitive_cell_Å": ["2.8335 -2.8335 0.0000", "-2.8335 0.0000 -2.8333", "2.8335 2.8335 0.0000"], "atoms_Å": ["Ga 0.0000 0.0000 0.0000", "As 1.4167 -1.4167 -1.4167"], "static_permittivity_in_r2SCAN_xx_yy_zz": [13.6, 13.6, 13.6], "supercells": {"small": {"atoms": 64, "nearest_image_Å": 11.3}, "main": {"atoms": 216, "nearest_image_Å": 17.0, "matrix": [[3, 6, 3], [3, 0, 3], [3, 0, -3]], "k_point": [0.23, -0.23, -0.25]}, "large": {"atoms": 440, "nearest_image_Å": 23.7}}}, "run_times": ["search of many r²SCAN relaxations, four at a time, in the small cell, 9 runs (64 atoms): 779 to 3,519 s each on 16 vCPUs (AMD EPYC).", "r²SCAN relaxation, in the main cell: 72 s on 32 vCPUs (AMD EPYC).", "r²SCAN relaxation, in the main cell, 31 runs: 7 to 20 s each on one H100.", "HSE06 band edges, in the primitive cell (2 atoms): 15 s on 32 vCPUs (AMD EPYC).", "r²SCAN band edges, in the primitive cell, 2 runs (2 atoms): 6 to 25 s each on 32 vCPUs (AMD EPYC).", "HSE06 relaxation, in the main cell, 8 runs: 16 to 67 s each on one H100.", "r²SCAN single point, in the main cell on 2×2×2 k-points: 273 s on 32 vCPUs (AMD EPYC).", "r²SCAN single point, in the main cell on 2×2×2 k-points, 15 runs: 11 to 23 s each on one H100.", "r²SCAN single point, in the main cell, 4 runs: 5 to 8 s each on one H100.", "r²SCAN relaxation, in the large cell, 3 runs: 14 to 23 s each on one H100."]}